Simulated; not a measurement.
{"formula": "Ca6YS8", "space_group": "Fm-3m", "property": "relaxed structure and formation energy", "method": {"name": "r²SCAN", "program": "dft", "known_error": "On compounds other than oxides and halides in our tests, it missed measured formation enthalpies by 0.06 eV per atom and volumes by 1.6% on average. Its competing phases and elements may have used any of our builds. Put on one zero, their energies agreed within 0.13 meV per atom in nine of ten, but about one magnetic run in fifty ended in another state."}, "notes": ["A learned potential took the relaxation's first steps, and DFT finished it. No distortion of lower symmetry was looked for, except any that an order of spins or orbitals brings, so the crystal may be unstable against one.", "The hull is built from a list of measured and predicted phases of these elements, in the same method. Most of those were relaxed by a learned potential and then loosely by DFT, which in a few left the potential's cell as it was.", "In our tests the cohesive energies of 22 transition metals missed by 0.4 eV per atom on average, and a compound carries its elements' errors in proportion.", "The states at the Fermi level are averaged over about 0.1 eV.", "A label such as S1 counts that element's sites, in the structure's order.", "The formation energy is relative to fcc Ca, hcp Y (ferromagnetic in r²SCAN, unlike the real metal; the moments lower that metal by about 40 meV per Y atom) and orthorhombic S₈.", "Our list of phases has no other structure of this formula, so none was compared."], "values": {"formation_energy_eV_per_atom": -2.273, "energy_above_hull_meV_per_atom": 97, "cohesive_energy_eV_per_atom": 4.96, "band_gap_eV": 0.0, "states_at_fermi_level_per_eV_per_atom": 0.58, "unenhanced_sommerfeld_coefficient_mJ_per_K2_per_mol_of_atoms": 1.36, "density_g_per_cm3": 2.65, "volume_Å3_per_atom": 24.5, "magnetic_order": "none", "dimensions_of_bonding": 3, "is_polar": false, "nearest_neighbours_Å": {"Y–S": 2.73, "Ca–S": 2.84}, "neighbours": {"Ca": "6 S at 2.84 Å [CaS₆ octahedron, angles 85 to 95°]", "Y": "6 S at 2.73 Å [YS₆ octahedron]", "S1": "6 Ca at 2.84 Å", "S2": "1 Y at 2.73 Å and 4 Ca at 2.84 Å"}, "lowest_mixture_of_other_formulas": [{"formula": "CaS", "space_group": "Fm-3m", "share_of_atoms": 0.733, "formation_energy_eV_per_atom": -2.461, "structure_is_from": "the Materials Project"}, {"formula": "CaY2S4", "space_group": "Pnma", "share_of_atoms": 0.233, "formation_energy_eV_per_atom": -2.424, "structure_is_from": "the Materials Project"}, {"formula": "S", "share_of_atoms": 0.033}], "energy_above_that_mixture_meV_per_atom": 97}, "structure": {"cell": {"a": 11.37}, "sites": [["Ca", "24d", 0, 0.25, 0.25], ["Y", "4a", 0, 0, 0], ["S", "8c", 0.25, 0.25, 0.25], ["S", "24e", 0.2398, 0, 0]], "relaxed_in": "r²SCAN", "before_relaxation": {"source": "a calculated one from the Alexandria database", "space_group": "Fm-3m", "cell": {"a": 11.412}, "sites": [["Ca", "24d", 0, 0.25, 0.25], ["Y", "4a", 0, 0, 0], ["S", "8c", 0.25, 0.25, 0.25], ["S", "24e", 0.2397, 0, 0]]}}, "notes_on_the_results": {"notes": ["Through its 6 S, Ca shares edges with 8 Ca and 2 Y, and corners with 6 Ca (Ca–S–Ca 175 to 180°). Through its 6 S, Y shares edges with 12 Ca.", "No lower state came from starting with parallel spins. The relaxation ended with a net 0.34 μB in its cell of 15 atoms, which counts as only a trace, so the final run had no spin.", "Its Fermi level lies about 0.2 eV below a gap of about 2.9 eV, with 1 hole between them for every 15 atoms."]}, "run_times": {"relaxation_and_ground_state": ["The learned potential PET-MAD, first guess at the structure, which DFT may not use (15 atoms): 11 s on 4 vCPUs (AMD EPYC).", "r²SCAN single point, 5 runs (15 atoms): from 8 s (3×3×3 k-mesh, spin-polarised) to 16 s (5×5×5 k-mesh, spin-polarised, light settings) on 4 vCPUs (Intel Xeon), summing to 62 s.", "r²SCAN relaxation, 2 runs (15 atoms, 5×5×5 k-mesh, spin-polarised, 5 steps): 12 s each on 16 vCPUs (Intel Xeon).", "r²SCAN single point with band energies (15 atoms, 5×5×5 k-mesh, bands at 29 k-points): 26 s on 4 vCPUs (Intel Xeon).", "Together these used 13 vCPU-minutes."]}}